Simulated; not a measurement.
{"formula": "RbFeOsP2", "space_group": "I-4m2", "property": "magnetic ground state among collinear orders", "method": {"name": "r²SCAN", "program": "dft", "known_error": "On metals of V to Ni other than oxides and halides in our tests, it told rightly whether a magnet has a net moment or is an antiferromagnet in 82 of 96, made strong magnets' net moments 14% too large on average, and gave moments to 13 of 22 that have no magnetic order. Its competing phases and elements may have used any of our builds. Put on one zero, their energies agreed within 0.13 meV per atom in nine of ten, but about one magnetic run in fifty ended in another state."}, "notes": ["The moments are spins alone, and a site's is that within a sphere whose radius is about 0.4 of its atom's shortest bond.", "The values with spin–orbit coupling rest on a further run, with no atom moved and the spins started along c. All the others leave it out.", "Plain r²SCAN's moments in the antiferromagnetic metals that we tested were about right where the measured ones are large, but 1 to 2 μB too high where those are about 2 μB or less. Plain r²SCAN also gives moments, small or large, to many metals that have no magnetic order."], "caution": "Some of these results are doubtful; see the notes after them.", "values": {"magnetic_order": "antiferromagnetic", "kind_of_order_is_decided_in_this_method": true, "net_moment_μB_per_formula_unit": 0.0, "site_moments_μB": {"Fe": [2.05, -2.05]}, "with_spin_orbit": {"sizes_of_spin_moments_μB": {"Fe": 2.05}}, "without_it_on_the_same_k_points": {"sizes_of_spin_moments_μB": {"Fe": 2.06}}, "list_of_orders": [{"order": "the ground state's order (spins opposed in all of the Fe–Fe pairs at 3.77 Å and half at 7.64 Å)", "energy_meV_per_magnetic_atom": -30}, {"order": "parallel spins", "energy_meV_per_magnetic_atom": 0}, {"order": "spins opposed in none of the Fe–Fe pairs at 3.77 Å and all at 7.64 Å", "energy_meV_per_magnetic_atom": 0.6}, {"order": "spins opposed in half of the Fe–Fe pairs at 3.77 Å and half at 7.64 Å", "energy_meV_per_magnetic_atom": 47}]}, "structure": {"cell": {"a": 3.804, "c": 14.13}, "sites": [["Rb", "2a", 0, 0, 0], ["Fe", "2c", 0, 0.5, 0.25], ["Os", "2d", 0, 0.5, 0.75], ["P", "4e", 0, 0, 0.3428]], "relaxed_in": "r²SCAN", "starting_structure": "a calculated one from the Open Quantum Materials Database"}, "ground_state": {"method": "r²SCAN", "program": "dft", "energy_above_hull_meV_per_atom": 0}, "notes_on_the_results": {"notes": ["By their coarse meshes of k-points, the list's energies can be several meV off.", "Spins are opposed in all of the Fe–Fe pairs at 3.80 Å and in none at 5.38 Å. The spins form alternating (110) layers, 2.7 Å apart.", "This is the lowest state found from nine collinear starts. The list's distances and energies, per Fe, are from rougher runs with fewer k-points, on the structure relaxed from parallel spins. With the two compared states relaxed and with the full k-points, this state lies 42 meV per Fe below parallel spins. The list leaves out the state without moments, which lies at +395."]}}